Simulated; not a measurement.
{"formula": "ZnRh2Se4", "space_group": "Fd-3m", "property": "point defect", "of": {"defect": "Al on Zn's site"}, "method": {"name": "r²SCAN supercell at one k-point, searched from several starting structures in PBEsol, corrected for its size, and set against HSE06's band edges", "program": "VASP 6.6.1, with our DFT code for the band edges and the permittivity, and pydefect 0.10.1 for the correction"}, "notes": ["Charges from +1 to −1 were calculated, in a supercell of 56 atoms whose images lie 10.5 Å apart. There, at one mean-value k-point, away from Γ, VASP relaxed ten defect structures with PBEsol, and then, with r²SCAN, the best at each charge that the defect held. A relaxation stops, often at its first step in the second functional, once it is predicted to gain under 4 meV more in the first or 8 meV in the second, and that gain is counted. One that runs out of steps may have up to 50 meV left. The size correction (after Kumagai and Oba) uses a static permittivity of 15.4.", "This method has missed carriers that trap themselves on low-spin Co in its oxides, so it may miss one on Rh here, and a level near a band edge may in truth be deeper.", "Only the nearest neighbours are listed, so longer bonds may be left out."], "caution": "Some of these results are doubtful; see the notes after them.", "values": {"host_band_gap_eV": 1.33, "stable_charges": [1, 0], "transition_levels": [{"charges": "+1/0", "above_valence_band_eV": 1.11, "below_conduction_band_eV": 0.22}], "formation_energy_with_fermi_level_at_valence_band_top_eV": {"+1": -0.23, "0": 0.88, "-1": 2.33}, "formation_energy_with_fermi_level_in_mid_gap_eV": 0.43, "growth_for_these_energies": {"favours_the_defect": "most", "chemical_potentials_from_elements_at_0_K_eV": {"Al": -1.86, "Zn": -1.16}, "in_equilibrium_with": ["solid Rh₂Se₃ from the Materials Project", "solid ZnSe from the Materials Project", "solid RhAl from the Materials Project", "solid RhSe₂ from the Materials Project"]}, "unpaired_electrons": {"+1": 0, "0": 1}, "capture_of_a_carrier": {"charge_before": 0, "captures": "hole", "zero_phonon_line_eV": 1.11, "relaxation_energy_eV": 0.04, "mean_phonon_energy_meV": null, "huang_rhys_factor": null, "classical_barrier_to_nonradiative_capture_eV": null, "emission_peak_if_radiative_eV": 1.07, "emission_width_at_300_K_eV": 0.11}}, "structure": {"origin_choice": 2, "cell": {"a": 10.454}, "sites": [["Zn", "8a", 0.125, 0.125, 0.125], ["Rh", "16d", 0.5, 0.5, 0.5], ["Se", "32e", 0.2623, 0.2623, 0.2623]], "relaxed_in": "r²SCAN", "starting_structure": "a calculated one, made by putting other elements into a structure from the Materials Project or the Crystallography Open Database and relaxing it with the learned potential PET-OMat"}, "ground_state": {"method": "r²SCAN", "program": "our DFT code", "energy_above_hull_meV_per_atom": 5, "magnetic_order": "none"}, "notes_on_the_results": {"notes": ["Aligned by the mean electrostatic potential, HSE06's valence-band top lies 0.40 eV below r²SCAN's, and its conduction-band bottom 0.28 eV above r²SCAN's, whose gap is 0.65 eV with the supercell's settings. Unless it is said below, a deep level stays put while those edges move, so its depth changes by that edge's shift.", "No negative state was found to be stable in the gap (though the crossing (0/−1) lies only 0.12 eV inside the conduction band).", "At a charge of +1, it has 4 Se at 2.45 Å, where Zn had 4 Se at 2.49 Å. At a charge of 0, with one unpaired electron and 55% of the atoms' spin on three Rh, it has 4 Se at 2.44 to 2.47 Å, where Zn had 4 Se at 2.49 Å.", "These energies put the crystal 5 meV per atom above its competing phases of other formulas, which is within the functional's error, so it is taken as level with them, which narrows the chemical potentials' range or fixes them.", "At a charge of 0 the defect can capture a hole from the valence-band top, which frees 1.11 eV. The atoms then move, by 0.7 amu^½ Å in mass-weighted distance, and give 0.04 eV to phonons, so the emission peaks at 1.07 eV. They relax too little within the cell for the phonons' energy to be told from noise, but by a classical estimate the band is 0.11 eV wide at half its height at 300 K. As it came, that energy is 26 meV, for a Huang–Rhys factor of 1.6, which is only for information. The two states' parabolas cross 6.9 eV up, which is the classical barrier to capture without light. Any error in HSE06's gap passes into these energies. With so little relaxation the barrier can't be told from noise either. In our tests in GaN, this method's emission peaks were 0.15 to 0.9 eV too low.", "With the Fermi level less than 0.23 eV above the valence-band top its energy is below zero, so it would form until it had pushed the Fermi level back.", "The remaining notes are on the crystal's structure and ground state.", "At its size, the gap in r²SCAN is typically 20 to 40% too narrow, by our tests, and can be under half the real one."], "on_the_method": {"known_error": "Twenty donors' levels were 0.15 eV from measured ones on average, but the seven deeper than 0.1 eV were 0.4 off and the worst 1.4; formation energies were 0.5 eV off for Schottky and Frenkel pairs, nearly all in halides, and a like calculation of neutral oxygen vacancies was 0.8 eV off."}}, "run_times": {"this_property": ["Our DFT code, r²SCAN single point (14 atoms, 3×3×3 k-mesh): 6 s on 4 vCPUs (AMD EPYC).", "Our DFT code, HSE06 single point with band energies (14 atoms, 4×4×4 k-mesh, bands at 3 k-points): 89 s on 16 vCPUs (AMD EPYC).", "Our DFT code, r²SCAN single point with band energies (14 atoms, 4×4×4 k-mesh, bands at 4 k-points): 9 s on 4 vCPUs (Intel Xeon).", "Our DFT code, r²SCAN DFPT Γ-point phonons, permittivity and Born charges with their ground state (14 atoms, 5×5×5 k-mesh, further k-points of its own for the field's response): 72 s on 16 vCPUs (AMD EPYC).", "pydefect, finite-size charge corrections, 12 runs: 2 to 3 s each on 4 vCPUs (AMD EPYC), summing to 25 s.", "Its runs, timed or not, include those on the perfect crystal, and any on an element, but not those behind its hull of competing phases."]}}